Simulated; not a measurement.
{"formula": "Ca2NiGe2", "space_group": "C2/m", "property": "Bader charges", "method": {"name": "r²SCAN, with Bader's analysis of the density", "program": "our DFT code", "known_error": "In our tests on over 100 crystals, our DFT code's and VASP's mean charges of an element differed by 0.01 e in the median, and by about 0.3 e at most, in perchlorates, where our DFT code's match a calculation with all the electrons."}, "notes": ["Sites are numbered by element in the order of the structure's list, and are given only where an element's atoms differ by 0.05 e or more.", "A Bader charge is not an oxidation state: in a salt it's usually smaller, and in an alloy it also counts how the atoms share the space.", "Our own script averages the atoms' charges, and gives any maximum of the density on a bond between two like atoms of a non-metal or metalloid to those atoms.", "Electrons between the atoms, as in an electride, count as an atom's unless the density has a maximum there."], "values": {"mean_charges_e": {"Ca": 1.35, "Ni": -0.56, "Ge": -1.07}, "charges_of_unlike_sites_e": {"Ge1": -0.73, "Ge2": -1.41}, "mean_basin_volumes_Å3": {"Ca": 14.2, "Ni": 18.3, "Ge": 28.3}}, "structure": {"cell": {"a": 10.699, "b": 4.266, "c": 10.323, "beta": 118.71}, "sites": [["Ca", "4i", 0.0026, 0, 0.3316], ["Ca", "4i", 0.1874, 0, 0.1084], ["Ni", "4i", 0.2776, 0, 0.642], ["Ge", "4i", 0.3382, 0, 0.4384], ["Ge", "4i", 0.4919, 0, 0.1221]], "relaxed_in": "r²SCAN", "starting_structure": "a calculated one, made by putting other elements into a structure from the Materials Project or the Crystallography Open Database and relaxing it with the learned potential PET-OMat"}, "ground_state": {"method": "r²SCAN", "program": "our DFT code", "energy_above_hull_meV_per_atom": 17, "magnetic_order": "none"}, "run_times": {"this_property": ["Our DFT code, r²SCAN single point with Bader charges (10 atoms, 480 k-points): 18 s on 16 vCPUs (AMD EPYC)."]}}